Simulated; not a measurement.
{"formula": "Pd5PtAl6", "space_group": "Immm", "property": "relaxed structure and formation energy", "method": {"name": "r²SCAN", "program": "dft", "known_error": "On alloys and other crystals with few anions or none in our tests, it missed measured formation enthalpies by 0.05 eV per atom and volumes by 1.5% on average. Its competing phases and elements may have used any of our builds. Put on one zero, their energies agreed within 0.13 meV per atom in nine of ten, but about one magnetic run in fifty ended in another state."}, "notes": ["A learned potential took the relaxation's first steps, and DFT finished it. No distortion of lower symmetry was looked for, except any that an order of spins or orbitals brings, so the crystal may be unstable against one.", "The values with spin–orbit coupling rest on a further run, with no atom moved. All the others leave it out.", "The hull is built from a list of measured and predicted phases of these elements, in the same method. Most of those were relaxed by a learned potential and then loosely by DFT, which in a few left the potential's cell as it was.", "In our tests the cohesive energies of 22 transition metals missed by 0.4 eV per atom on average, and a compound carries its elements' errors in proportion.", "The states at the Fermi level are averaged over about 0.1 eV.", "A label such as Pd1 counts that element's sites, in the structure's order.", "The formation energy is relative to fcc Pd (ferromagnetic in r²SCAN, unlike the real metal; the moments lower that metal by about 10 meV per Pd atom), fcc Pt and fcc Al.", "Our list of phases has no other structure of this formula, so none was compared."], "structure": {"cell": {"a": 4.312, "b": 6.125, "c": 12.935}, "sites": [["Pd", "2a", 0, 0, 0], ["Pd", "4i", 0, 0, 0.3313], ["Pd", "4j", 0.5, 0, 0.1652], ["Pt", "2d", 0.5, 0, 0.5], ["Al", "4h", 0, 0.2486, 0.5], ["Al", "8l", 0, 0.2506, 0.1666]], "relaxed_in": "r²SCAN", "before_relaxation": {"source": "a calculated one from the Alexandria database", "space_group": "Immm", "cell": {"a": 4.332, "b": 6.224, "c": 12.971}, "sites": [["Pd", "2a", 0, 0, 0], ["Pd", "4i", 0, 0, 0.331], ["Pd", "4j", 0.5, 0, 0.1648], ["Pt", "2d", 0.5, 0, 0.5], ["Al", "4h", 0, 0.2481, 0.5], ["Al", "8l", 0, 0.2508, 0.1665]]}}, "values": {"formation_energy_eV_per_atom": -0.919, "energy_above_hull_meV_per_atom": 46, "cohesive_energy_eV_per_atom": 4.9, "band_gap_eV": 0.0, "states_at_fermi_level_per_eV_per_atom": 0.3, "unenhanced_sommerfeld_coefficient_mJ_per_K2_per_mol_of_atoms": 0.72, "density_g_per_cm3": 8.64, "volume_Å3_per_atom": 14.23, "magnetic_order": "none", "formation_energy_with_spin_orbit_eV_per_atom": -0.911, "band_gap_with_spin_orbit_eV": 0.0, "states_at_fermi_level_with_spin_orbit_per_eV_per_atom": 0.31, "dimensions_of_bonding": 3, "is_polar": false, "nearest_neighbours_Å": {"Pd–Al": 2.63, "Pt–Al": 2.64}, "neighbours": {"Pd1": "8 Al at 2.65 Å, 4 Pd at 3.04 Å and 2 Pt at 3.06 Å", "Pd2": "8 Al (2 at 2.63, 4 at 2.64 and 2 at 2.66 Å), 4 Pd (2 at 3.04 and 2 at 3.06 Å) and 2 Pt at 3.07 Å", "Pd3": "8 Al (2 at 2.63, 4 at 2.65 and 2 at 2.66 Å) and 6 Pd (4 at 3.04 and 2 at 3.06 Å)", "Pt": "8 Al at 2.64 Å and 6 Pd (2 at 3.06 and 4 at 3.07 Å)", "Al1": "6 Pd (2 at 2.63, 2 at 2.65 and 2 at 2.66 Å), 2 Pt at 2.64 Å and 6 Al (5 at 3.05 and 1 at 3.08 Å)", "Al2": "7 Pd at 2.63 to 2.66 Å, 1 Pt at 2.64 Å and 6 Al (4 at 3.05, 1 at 3.06 and 1 at 3.07 Å)"}, "lowest_mixture_of_other_formulas": [{"formula": "Pd3PtAl4", "space_group": "R3", "share_of_atoms": 0.667, "formation_energy_eV_per_atom": -0.984, "structure_is_from": "OQMD"}, {"formula": "PdAl", "space_group": "P2_13", "share_of_atoms": 0.333, "formation_energy_eV_per_atom": -0.926, "structure_is_from": "the Materials Project"}], "energy_above_that_mixture_meV_per_atom": 46}, "notes_on_the_results": {"notes": ["No lower state came from starting with parallel spins."]}, "run_times": {"relaxation_and_ground_state": ["The learned potential PET-MAD, first guess at the structure, which DFT may not use (12 atoms): 11 s on 4 vCPUs (AMD EPYC).", "r²SCAN single point, 4 runs (12 atoms): from 8 s (192 k-points, light settings) to 14 s (192 k-points, spin-polarised, light settings) on 4 vCPUs (AMD EPYC), summing to 44 s.", "r²SCAN single point (12 atoms, 540 k-points): 7 s on 16 vCPUs (AMD EPYC).", "r²SCAN relaxation, 2 runs (12 atoms): 6 s (240 k-points, 5 steps) and 14 s (540 k-points, 6 steps) on 16 vCPUs (AMD EPYC).", "r²SCAN single point with band energies (12 atoms, 243 k-points, bands at 220 k-points): 10 s on 16 vCPUs (AMD EPYC).", "r²SCAN single point with density of states (12 atoms, 135 k-points, 1,080-point k-mesh for the density of states): 9 s on 16 vCPUs (AMD EPYC).", "r²SCAN+SOC single point with density of states (12 atoms, 135 k-points, 1,080-point k-mesh for the density of states): 28 s on 16 vCPUs (AMD EPYC).", "Together these used 23 vCPU-minutes."]}}